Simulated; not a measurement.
{"material": "amorphous SiO₂/largely crystalline HfO₂ with an oxide layer of 75% Ce and 25% Ga", "family": "dipole layers between amorphous silica and largely crystalline hafnia", "design": {"dopant": "Ce", "codopant": "Ga", "share": 25}, "added_cations_1e14_per_cm2": {"Ce": 5.44, "Ga": 1.81}, "method": "Learned potentials made this structure. NEP89 quenched the two films, and PET-MAD relaxed them, and then, with every mass set to 25 u, melted the middle of the stack at 5000 K, held it at 3200 K for 4.5 ps, cooled it to 1400 K in 9 ps and then to 100 K, and relaxed it. r²SCAN at 500 eV (PAW, Γ point, dipole correction) then relaxed it for up to 12 steps, towards 0.12 eV/Å. Atoms tagged 0 stayed where the potentials put them, and those tagged 2 moved as one body. The undoped stacks' and crystalline oxides' values were calculated beforehand in the DFT code, with the same PAW files. A threshold shift is the vacuum step of a blank, which is the same stack with a layer of HfO₂, less this stack's.", "check_against_measurements": "This method missed its check: for six elements, differences between mean shifts were 0.32 V off, where 0.25 was allowed and predicting no change gives 0.44. That supports a large change's direction, and not its size. The other quantities are unchecked. No measured shift was compared for Ce. No measured shift was compared for Ga.", "limits": "There is no silicon channel, gate metal or fixed charge, and the layer was put at the interface by hand. The potentials have no explicit long-range electrostatics. PET-MAD's energies favour large dipoles more than r²SCAN's do, so it probably exaggerates differences between layers. The slab's free faces can set its gap. The melt's height is fixed by an assumed volume for each oxide, which the added thickness mostly repeats.", "note": "This is one small glass. Its step scatters from glass to glass by 0.6 to 1.2 V, depending on the layer, so only the mean of many is a prediction. A state's shares are as the DFT code divides it among the atoms, and another division would give other shares.", "zero_of_the_shifts": "The blank only adds HfO₂ to HfO₂, which should shift nothing, yet its vacuum step lies 0.26 ± 0.05 V from that of the stack with no layer, for an unknown cause. So the zero of these shifts is unsure by about that much, and those from the blank were mostly more negative than the measured ones.", "threshold_shift_of_all_cells_V": {"mean": -0.463, "standard_error": 0.065, "cells": 123, "mean_from_the_stack_with_no_layer": -0.201}, "r2SCAN": {"vacuum_step_hafnia_less_silica_eV": -0.976, "slab_gap_eV": 0.884, "highest_filled_state_shares": {"O": 0.95, "Si": 0.0, "Hf": 0.05, "Ce": 0.0, "Ga": 0.0}, "lowest_empty_state_shares": {"O": 0.05, "Si": 0.0, "Hf": 0.0, "Ce": 0.95, "Ga": 0.0}, "threshold_shift_V": -0.642, "largest_force_left_eV_per_angstrom": 0.12, "dopants": {"Ce": {"effective_coordination_number": 5.04, "oxygen_bond_angstrom": 2.248, "share_of_its_oxygens_on_Si": 0.41, "share_of_its_oxygens_on_Hf": 0.48}, "Ga": {"effective_coordination_number": 4.31, "oxygen_bond_angstrom": 1.896, "share_of_its_oxygens_on_Si": 0.22, "share_of_its_oxygens_on_Hf": 0.44}}, "Si_O_Si_bridges": 41, "oxygens_on_one_Si": 14, "O_O_bonds": 0}, "structure_from_the_learned_potentials": {"cell_angstrom": [10.5, 10.5, 30.0], "elements": "O O O O O O Si Si O Si Si O Si Si O O O Si O O O O O Si O Si O O O O O O Si O O Si Si Si O Si O O O O Si O O O Si O O Si Si Si O Si O O O Si O Si O O O Si O O O Si O O O Hf O Hf O O Hf O O O O O Hf Hf O O O O O O Hf O Hf O O O O Hf O O O O O O Hf Hf Hf Hf O O Hf O O O Hf Hf O O O Hf O O O Hf Hf Hf O Hf O O O Hf Hf O O Hf O O O O O Hf O Ce O Ce O O Ga O Ce O O O Ce Ce O Ga O O O Ce O O O", "tags": "01001011010111000000111110000110010111011001010100001110001000111111111121122112221212221211211211112221111212112222212221212222212112111211211111111111111111111111111", "positions_angstrom": [[6.141, 8.973, 7.778], [0.406, 5.417, 11.206], [9.391, 1.949, 9.538], [10.166, 5.298, 6.732], [0.896, 7.78, 10.355], [6.963, 2.756, 8.89], [8.33, 3.189, 9.631], [8.594, 3.662, 12.522], [1.742, 6.793, 5.96], [4.316, 8.778, 11.014], [8.683, 5.002, 7.338], [8.785, 0.418, 11.588], [0.931, 4.121, 11.982], [2.258, 9.818, 13.061], [5.403, 3.307, 6.932], [3.148, 7.397, 8.136], [1.824, 9.548, 8.461], [3.17, 6.574, 6.732], [3.683, 3.306, 8.91], [4.172, 9.455, 9.527], [3.249, 0.578, 13.215], [8.104, 2.735, 13.73], [9.042, 7.269, 11.543], [3.626, 3.358, 10.576], [4.492, 7.207, 10.68], [0.199, 6.823, 6.482], [8.494, 9.266, 7.054], [4.538, 7.1, 6.003], [6.724, 8.22, 5.482], [3.466, 3.148, 13.738], [0.771, 10.294, 12.705], [7.877, 6.436, 7.116], [0.592, 8.653, 9.048], [2.077, 3.414, 11.088], [10.077, 9.801, 9.531], [9.03, 0.409, 10.01], [0.157, 6.988, 11.541], [6.261, 9.059, 13.378], [7.638, 0.006, 9.292], [7.727, 6.571, 12.176], [5.1, 9.134, 14.555], [3.407, 5.007, 6.983], [8.854, 4.558, 8.911], [5.477, 1.697, 13.983], [5.357, 8.448, 6.421], [6.034, 1.229, 18.321], [4.016, 9.436, 6.763], [7.357, 10.123, 13.898], [8.147, 7.855, 6.272], [7.968, 3.675, 6.652], [6.979, 1.038, 6.945], [7.304, 10.127, 7.765], [4.156, 1.856, 13.028], [5.277, 5.848, 10.374], [5.559, 9.346, 11.905], [4.506, 4.257, 7.899], [0.11, 7.644, 7.884], [5.345, 5.358, 8.812], [6.93, 7.547, 13.196], [3.329, 9.028, 8.211], [9.567, 7.525, 5.504], [6.842, 2.643, 7.28], [7.819, 3.466, 11.13], [10.117, 3.172, 12.183], [2.972, 8.91, 11.916], [9.331, 5.706, 17.536], [4.434, 4.67, 11.104], [5.692, 3.195, 20.022], [6.76, 6.066, 10.975], [2.012, 3.304, 14.522], [0.778, 7.284, 12.978], [4.332, 2.146, 11.422], [10.452, 3.556, 24.516], [3.662, 8.862, 19.059], [10.284, 5.017, 20.887], [10.45, 10.247, 22.99], [5.201, 9.128, 22.703], [8.341, 2.897, 19.012], [5.162, 5.414, 20.201], [5.2, 6.406, 22.504], [5.201, 3.877, 22.694], [6.949, 3.557, 24.513], [1.013, 2.064, 17.662], [8.7, 9.132, 22.698], [6.482, 3.303, 18.08], [6.95, 4.995, 22.984], [10.453, 6.363, 24.456], [10.448, 1.113, 24.467], [7.037, 5.456, 20.917], [1.7, 9.127, 22.699], [10.466, 10.372, 20.775], [3.332, 5.182, 20.911], [1.7, 7.654, 24.087], [9.05, 6.74, 16.318], [5.102, 1.25, 20.272], [8.702, 3.882, 22.701], [7.512, 2.276, 16.449], [4.908, 7.221, 19.274], [1.156, 1.938, 14.685], [9.052, 1.601, 20.449], [5.208, 1.156, 22.506], [8.701, 6.409, 22.501], [3.448, 8.803, 24.518], [8.435, 8.329, 19.497], [2.061, 7.7, 19.441], [9.659, 0.683, 16.017], [9.389, 2.305, 17.314], [1.701, 2.408, 24.092], [7.322, 9.885, 18.986], [5.2, 7.656, 24.09], [2.263, 9.17, 14.595], [9.762, 4.246, 17.0], [10.453, 4.993, 22.984], [3.451, 6.36, 24.459], [1.705, 6.404, 22.501], [10.449, 8.804, 24.514], [3.45, 10.241, 22.989], [1.744, 1.1, 20.283], [6.95, 6.363, 24.458], [6.951, 8.805, 24.516], [8.702, 1.161, 22.506], [2.759, 3.212, 17.662], [1.702, 3.875, 22.697], [10.481, 7.552, 20.843], [3.452, 3.554, 24.514], [3.452, 4.993, 22.984], [8.7, 7.659, 24.086], [5.202, 2.409, 24.088], [3.453, 1.112, 24.459], [8.85, 6.391, 20.365], [1.697, 1.154, 22.509], [5.388, 9.749, 19.533], [7.255, 9.339, 16.975], [6.951, 10.247, 22.991], [0.186, 8.781, 19.319], [3.334, 2.047, 19.412], [7.976, 5.68, 18.505], [8.701, 2.409, 24.093], [5.246, 4.951, 18.252], [2.312, 4.0, 15.921], [6.955, 1.114, 24.466], [9.038, 0.506, 18.687], [1.801, 10.143, 18.814], [1.48, 5.89, 20.176], [5.021, 6.679, 15.668], [6.236, 6.739, 17.206], [1.319, 4.439, 13.533], [1.477, 0.248, 16.414], [7.142, 0.516, 20.753], [2.063, 4.653, 18.713], [3.744, 8.084, 15.468], [2.295, 6.976, 15.899], [6.28, 3.636, 14.854], [9.67, 8.936, 14.627], [10.34, 6.403, 18.642], [3.338, 1.146, 16.532], [5.423, 0.563, 16.158], [9.427, 0.511, 13.558], [4.011, 9.069, 17.093], [8.981, 9.36, 16.282], [8.223, 5.21, 12.997], [6.958, 4.798, 16.323], [5.019, 2.95, 16.577], [0.517, 7.227, 15.091], [0.3, 2.434, 20.421], [0.057, 8.922, 17.216], [3.429, 10.423, 20.875]]}, "structure_after_r2SCAN": {"cell_angstrom": [10.5, 10.5, 30.0], "elements": "O O O O O O Si Si O Si Si O Si Si O O O Si O O O O O Si O Si O O O O O O Si O O Si Si Si O Si O O O O Si O O O Si O O Si Si Si O Si O O O Si O Si O O O Si O O O Si O O O Hf O Hf O O Hf O O O O O Hf Hf O O O O O O Hf O Hf O O O O Hf O O O O O O Hf Hf Hf Hf O O Hf O O O Hf Hf O O O Hf O O O Hf Hf Hf O Hf O O O Hf Hf O O Hf O O O O O Hf O Ce O Ce O O Ga O Ce O O O Ce Ce O Ga O O O Ce O O O", "tags": "01001011010111000000111110000110010111011001010100001110001000111111111121122112221212221211211211112221111212112222212221212222212112111211211111111111111111111111111", "positions_angstrom": [[6.141, 8.973, 7.778], [0.582, 5.339, 11.118], [9.391, 1.949, 9.538], [10.166, 5.298, 6.732], [0.977, 7.767, 10.319], [6.963, 2.756, 8.89], [8.334, 3.184, 9.622], [8.694, 3.596, 12.496], [1.742, 6.793, 5.96], [4.424, 8.74, 10.974], [8.683, 5.002, 7.338], [8.82, 0.409, 11.586], [1.044, 4.045, 11.938], [2.394, 9.709, 13.017], [5.403, 3.307, 6.932], [3.148, 7.397, 8.136], [1.824, 9.548, 8.461], [3.17, 6.574, 6.732], [3.683, 3.306, 8.91], [4.172, 9.455, 9.527], [3.378, 0.48, 13.126], [8.222, 2.664, 13.7], [9.165, 7.142, 11.446], [3.711, 3.294, 10.564], [4.629, 7.182, 10.644], [0.199, 6.823, 6.482], [8.494, 9.266, 7.054], [4.538, 7.1, 6.003], [6.724, 8.22, 5.482], [3.63, 3.038, 13.641], [0.904, 10.183, 12.676], [7.877, 6.436, 7.116], [0.592, 8.653, 9.048], [2.175, 3.268, 11.098], [10.077, 9.801, 9.531], [9.033, 0.41, 10.004], [0.285, 6.897, 11.468], [6.394, 8.984, 13.289], [7.638, 0.006, 9.292], [7.849, 6.478, 12.103], [5.227, 8.99, 14.453], [3.407, 5.007, 6.983], [8.854, 4.558, 8.911], [5.631, 1.568, 13.875], [5.357, 8.448, 6.421], [6.303, 1.05, 18.164], [4.016, 9.436, 6.763], [7.448, 10.033, 13.923], [8.147, 7.855, 6.272], [7.968, 3.675, 6.652], [6.979, 1.038, 6.945], [7.304, 10.127, 7.765], [4.306, 1.737, 12.932], [5.344, 5.791, 10.375], [5.687, 9.326, 11.836], [4.506, 4.257, 7.899], [0.11, 7.644, 7.884], [5.345, 5.358, 8.812], [7.081, 7.496, 13.097], [3.329, 9.028, 8.211], [9.567, 7.525, 5.504], [6.842, 2.643, 7.28], [7.86, 3.416, 11.139], [10.21, 3.135, 12.133], [3.104, 8.778, 11.907], [9.512, 5.573, 17.383], [4.484, 4.626, 11.11], [5.96, 2.993, 19.884], [6.844, 5.945, 10.955], [2.188, 3.207, 14.438], [0.915, 7.167, 12.904], [4.478, 2.068, 11.336], [10.757, 3.347, 24.364], [3.952, 8.686, 18.959], [10.57, 4.821, 20.725], [10.756, 10.038, 22.839], [5.506, 8.919, 22.551], [8.621, 2.751, 18.862], [5.454, 5.222, 20.104], [5.505, 6.197, 22.352], [5.506, 3.668, 22.542], [7.254, 3.348, 24.362], [1.267, 1.906, 17.492], [9.006, 8.923, 22.546], [6.742, 3.139, 17.968], [7.256, 4.786, 22.832], [10.758, 6.154, 24.304], [10.754, 0.904, 24.316], [7.346, 5.217, 20.771], [2.005, 8.918, 22.547], [10.765, 10.17, 20.609], [3.623, 4.982, 20.767], [2.005, 7.445, 23.936], [9.199, 6.654, 16.205], [5.392, 1.046, 20.131], [9.007, 3.672, 22.55], [7.727, 2.141, 16.311], [5.214, 7.03, 19.161], [1.317, 1.851, 14.61], [9.342, 1.452, 20.313], [5.513, 0.946, 22.355], [9.006, 6.2, 22.349], [3.753, 8.594, 24.366], [8.728, 8.146, 19.368], [2.36, 7.492, 19.275], [9.862, 0.502, 15.916], [9.626, 2.174, 17.158], [2.006, 2.198, 23.94], [7.642, 9.707, 18.868], [5.505, 7.447, 23.939], [2.432, 9.049, 14.543], [9.942, 4.128, 16.793], [10.758, 4.784, 22.833], [3.756, 6.151, 24.308], [2.01, 6.195, 22.35], [10.754, 8.595, 24.363], [3.756, 10.032, 22.838], [2.025, 0.884, 20.154], [7.255, 6.154, 24.307], [7.256, 8.596, 24.364], [9.007, 0.952, 22.355], [3.055, 3.05, 17.554], [2.008, 3.665, 22.546], [10.794, 7.34, 20.688], [3.757, 3.345, 24.363], [3.757, 4.784, 22.833], [9.005, 7.45, 23.934], [5.507, 2.2, 23.937], [3.758, 0.903, 24.307], [9.131, 6.194, 20.227], [2.002, 0.945, 22.358], [5.702, 9.559, 19.368], [7.481, 9.159, 16.863], [7.256, 10.038, 22.84], [0.493, 8.567, 19.171], [3.605, 1.832, 19.255], [8.181, 5.513, 18.368], [9.006, 2.2, 23.941], [5.453, 4.762, 18.142], [2.558, 3.867, 15.834], [7.26, 0.905, 24.315], [9.309, 0.37, 18.537], [2.098, 9.944, 18.632], [1.774, 5.704, 20.056], [5.219, 6.465, 15.489], [6.378, 6.58, 17.101], [1.462, 4.355, 13.486], [1.675, 0.103, 16.279], [7.443, 0.353, 20.596], [2.331, 4.458, 18.59], [3.955, 7.899, 15.38], [2.502, 6.852, 15.826], [6.379, 3.528, 14.765], [9.853, 8.799, 14.501], [10.573, 6.227, 18.463], [3.643, 0.864, 16.363], [5.701, 0.354, 16.043], [9.555, 0.398, 13.527], [4.405, 8.8, 17.009], [9.198, 9.133, 16.175], [8.352, 5.15, 12.969], [7.145, 4.654, 16.217], [5.21, 2.778, 16.506], [0.702, 7.066, 15.004], [0.604, 2.231, 20.258], [0.301, 8.751, 17.069], [3.727, 10.192, 20.708]]}, "run_times": ["melt and quench of 2 cells with the learned potential PET-MAD, 64 runs (167 atoms): 2,063 to 5,001 s each on 4 vCPUs (AMD EPYC, Intel Xeon).", "r²SCAN relaxation, 128 runs (167 atoms): 434 to 13,799 s each on 16 vCPUs (AMD EPYC, Intel Xeon).", "HSE06 single point, 4 runs (167 atoms): 563 to 1,136 s each on 16 vCPUs (AMD EPYC, Intel Xeon)."]}